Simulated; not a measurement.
{"formula": "Sr4GaMoO8", "space_group": "Cmmm", "property": "band gap", "method": {"name": "HSE06, without phonons or spin–orbit coupling", "program": "dft", "known_error": "In our one test on a magnet of a 4d or 5d metal HSE06's gap was about 2 eV wider than the measured one, and in 44 magnetic insulators of 3d metals it missed by 0.7 eV on average."}, "notes": ["Those differ slightly, which adds to the error of any difference between the runs, and can by itself fail a check.", "Whether the gap is direct is judged in the zone of the magnetic cell, which is twice as large as the crystal's primitive cell and folds its bands.", "An atomic sphere holds only a third to three quarters of a 4d or 5d ion's spin.", "The remaining notes are on the crystal's structure and ground state.", "The gap in r²SCAN+U may be too narrow, but a U on Mo or W can also open a gap in a crystal that is really a metal.", "r²SCAN+U can choose the wrong magnetic order, or give one to a crystal that really has none.", "A U can give moments to a compound with one d electron that really has none, as it does the metal SrVO₃, and VO₂, whose ions really pair."], "caution": "Some of these results are doubtful; see the notes after them.", "values": {"band_gap_eV": 1.57, "gap_type": "indirect, but nearly direct", "least_direct_gap_eV": 1.59, "sizes_of_the_largest_moments_within_atomic_spheres_μB": {"Mo": 0.5}}, "structure": {"cell": {"a": 5.487, "b": 12.633, "c": 5.554}, "sites": [["Sr", "4i", 0, 0.3515, 0], ["Sr", "4j", 0, 0.1452, 0.5], ["Ga", "2a", 0, 0, 0], ["Mo", "2c", 0.5, 0, 0.5], ["O", "4i", 0, 0.1579, 0], ["O", "4j", 0, 0.3391, 0.5], ["O", "8o", 0.2549, 0, 0.2508]], "relaxed_in": "r²SCAN+U (U = 2.7 eV on Mo)", "starting_structure": "a guess, made by putting other elements into another crystal's structure, and relaxing or resizing it with learned potentials"}, "ground_state": {"method": "r²SCAN+U", "program": "dft", "energy_above_hull_meV_per_atom": 0, "band_gap_eV": 1.18, "magnetic_order": "antiferromagnetic"}, "notes_on_the_results": {"notes": ["HSE06 can hold up moments and open a false gap in a compound of a 4d or 5d metal that is really a metal, as many ruthenates and molybdates are."]}, "run_times": {"this_property": ["HSE06 single point with band energies (28 atoms, 24 k-points, bands at 1 k-point, spin-polarised): 75 s on 16 vCPUs (AMD EPYC).", "PBEsol+U single point, 2 runs (28 atoms, 16 k-points, spin-polarised): 13 to 17 s each on 4 vCPUs (AMD EPYC).", "PBEsol+U search for the lowest filling of the orbitals (28 atoms, 16 k-points, spin-polarised, light settings): 65 s on 4 vCPUs (AMD EPYC).", "HSE06 single point with band energies (28 atoms, 24 k-points, bands at 1 k-point, spin-polarised): 4.9 min on 16 vCPUs (AMD EPYC).", "Together these used 1.8 vCPU-hours."]}}